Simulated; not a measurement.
{"formula": "RbF·H2O", "space_group": "Pnma", "property": "Seebeck coefficient against doping and temperature", "of": {"carriers": "electrons"}, "method": {"name": "Boltzmann equation at a constant relaxation time, on HSE06's bands with spin–orbit coupling, as our own script fitted them to its levels and r²SCAN's", "program": "The DFT code and BoltzTraP2 26.3.1", "known_error": "In our only tests with gaps over 1 eV in r²SCAN, on three oxides and TiCoSb, whose gaps reach 2.2 eV, it fell short of all 14 measured coefficients, typically by a third. Our checks add no k-points between the lines that a note describes, so a value can occasionally be off by several times what they show, above all where many bands cross near an edge, as in a supercell."}, "notes": ["Each mass is that of one parabolic band with as many electrons and the same conductivity or Seebeck coefficient.", "The values without an axis are for grains of all orientations side by side.", "While one sign of carrier conducts, the coefficient depends on how the relaxation time changes with energy, and not on its length. The second set of values has scattering in proportion to the density of states, which in doped crystals missed measurements by more, nearly always falling short, and sometimes had the wrong sign.", "The highest power factor is sought among the dopings of 10¹⁷ to 10²¹ per cm³ that give the coefficient the carriers' own sign, and leave the Fermi level within 0.5 eV of the gap.", "Doping only moves the Fermi level in the static crystal's bands, which is crude at 10²¹ per cm³. Phonon drag and polarons are left out, and whether the crystal can be so doped or so heated isn't calculated.", "The remaining notes are on the crystal's structure and ground state.", "The gap in r²SCAN is typically 20 to 30% too narrow, by our tests."], "structure": {"cell": {"a": 7.994, "b": 4.172, "c": 8.284}, "sites": [["Rb", "4c", 0.2406, 0.25, 0.0472], ["O", "4c", 0.4942, 0.25, 0.7977], ["H", "8d", 0.0325, 0.0621, 0.7647], ["F", "4c", 0.398, 0.25, 0.3595]], "relaxed_in": "r²SCAN", "starting_structure": "a calculated one from the Materials Project"}, "values": {"net_doping_per_cm3": [1e+18, 1e+19, 1e+20, 1e+21], "seebeck_coefficient_microvolt_per_K": {"300 K": [-405, -214, -69, null], "600 K": [-495, -300, -125, null], "900 K": [-548, -352, -167, null]}, "seebeck_coefficient_with_scattering_by_density_of_states_microvolt_per_K": {"300 K": [-361, -174, -46, null], "600 K": [-450, -255, -90, null], "900 K": [-501, -305, -126, null]}, "seebeck_coefficient_by_axis_microvolt_per_K": {"a": {"300 K": [-405, -214, -69, null], "600 K": [-495, -300, -124, null], "900 K": [-548, -351, -167, null]}, "b": {"300 K": [-405, -215, -69, null], "600 K": [-496, -300, -125, null], "900 K": [-549, -352, -167, null]}, "c": {"300 K": [null, null, -69, null], "600 K": [-495, -299, -125, null], "900 K": [-548, -351, -167, null]}}, "conductivity_over_relaxation_time_1e18_per_ohm_m_s": {"300 K": [0.055, 0.55, 5.4, null], "600 K": [0.054, 0.54, 5.3, null], "900 K": [0.053, 0.53, 5.2, null]}, "conductivity_over_relaxation_time_by_axis_1e18_per_ohm_m_s": {"a": {"300 K": [0.054, 0.54, 5.3, null], "600 K": [0.053, 0.53, 5.2, null], "900 K": [0.053, 0.52, 5.2, null]}, "b": {"300 K": [0.057, 0.57, 5.6, null], "600 K": [0.056, 0.56, 5.5, null], "900 K": [0.056, 0.56, 5.5, null]}, "c": {"300 K": [null, null, 5.2, null], "600 K": [0.053, 0.53, 5.2, null], "900 K": [0.052, 0.52, 5.1, null]}}, "fermi_level_above_the_conduction_band_bottom_eV": {"300 K": [-0.06, 0.01, 0.15, null], "600 K": [-0.17, -0.04, 0.13, null], "900 K": [-0.3, -0.12, 0.11, null]}, "conductivity_mass_in_electron_masses": {"300 K": [0.51, 0.51, 0.52, null], "600 K": [0.52, 0.52, 0.53, null], "900 K": [0.53, 0.53, 0.54, null]}, "seebeck_mass_in_electron_masses": {"300 K": [0.5, 0.5, 0.51, null], "600 K": [0.51, 0.51, 0.51, null], "900 K": [0.51, 0.51, 0.51, null]}, "highest_power_factor_over_relaxation_time_1e10_W_per_m_K2_s": {"300 K": 3.0, "600 K": 8.3, "900 K": 15}, "doping_at_that_power_factor_per_cm3": {"300 K": 3e+19, "600 K": 9e+19, "900 K": 2e+20}, "seebeck_coefficient_at_that_power_factor_microvolt_per_K": {"300 K": -134, "600 K": -135, "900 K": -133}, "gap_of_these_bands_eV": 7.5}, "ground_state": {"method": "r²SCAN", "program": "dft", "energy_above_hull_meV_per_atom": 0, "magnetic_order": "none"}, "notes_on_the_results": {"notes": ["The bands are r²SCAN's, corrected by a fit to HSE06's own levels at 43 k-points. Near the edges the fit misses a point that is left out of it by about 1 meV, on average.", "The bands have a gap of 7.50 eV, against a gap of 6.30 eV in r²SCAN with spin–orbit coupling.", "Within 0.3 eV of their bottom, the conduction bands have minima at Γ (one valley).", "The sums count the calculated bands' states within 1.2 eV of the band edges, with BoltzTraP2's limit on the Fermi function's argument (fd._FD_XMAX) set to 60. For the second set, our script finds the mean squared velocity at each energy in bins of 0.005 meV, on up to eight randomly shifted k-meshes.", "BoltzTraP2 interpolated the bands from 292 k-points that symmetry leaves distinct, and misses further points near the edges by about 1 meV. The crystal's lattice planes lie up to 8.3 Å apart, so each k-point near a band edge was put on a line of 16 across the zone, at right angles to those planes. As a check, the sums were repeated with lines of half as many, and with a Fourier series that is smoother from one line to the next, each time with other random shifts. That changes the given tables of Seebeck coefficients and conductivities by 5% or less, with a coefficient's size taken as at least 86 μV/K and at most 500. Any that it changes by over 5%, or doesn't give, is null, as is an axis's coefficient wherever its conductivity is. So is any mass or power factor that rests on one, or itself changes by over 10%, or whose best doping isn't settled.", "A Seebeck coefficient is also null where the Fermi level would lie over 0.5 eV beyond the gap, which wasn't calculated."]}, "run_times": {"this_property": ["r²SCAN+SOC single point with band energies, 4 runs (20 atoms, 32 k-points): from 10 s (bands at 9 k-points) to 21 s (bands at 61 k-points) on 16 vCPUs (AMD EPYC), summing to 62 s.", "Gaussian-process model of a hybrid's correction to the bands, 3 runs: 2 s each on 4 vCPUs (AMD EPYC), summing to 6 s.", "HSE06+SOC single point with band energies, 2 runs (20 atoms, 16 k-points, light settings): 94 s (bands at 15 k-points) and 97 s (bands at 19 k-points) on 16 vCPUs (AMD EPYC).", "r²SCAN+SOC single point with band energies, 2 runs (20 atoms, 32 k-points): 2.8 min (bands at 101 k-points) and 3.1 min (bands at 102 k-points) on 16 vCPUs (Intel Xeon).", "BoltzTraP2, band interpolation and Boltzmann transport, 3 runs (20 atoms, 18 bands): from 32 s (292 irreducible k-points) to 35 s (204 irreducible k-points) on 4 vCPUs (AMD EPYC), summing to 1.7 min.", "BoltzTraP2, band interpolation and search for valleys (20 atoms, 18 bands, 95 irreducible k-points): 3 s on 4 vCPUs (AMD EPYC).", "Together these used 2.8 vCPU-hours."]}}